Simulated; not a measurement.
{"formula": "V2FeRu", "space_group": "P4/mmm", "property": "Mössbauer parameters", "of": {"nucleus": "99Ru"}, "method": {"name": "r²SCAN", "program": "dft", "known_error": "In our tests its isomer shifts missed 11 measured ones by 0.06 mm/s on average, of a range of 1.9."}, "notes": ["The parameters are for atoms at rest. Velocities are for the γ ray of 89.4 keV. The coupling is eQVzz, for the excited level's tabulated quadrupole moment Q of +231 mb (Stone, IAEA, INDC(NDS)-0833, 2021).", "The hyperfine field rests on the calculated magnetic order, leaves out its orbital and dipolar parts, which can be as large, and isn't given as a value. In our tests on two oxides, with parallel spins, it was 0.9 and 2.9 times the measured one.", "The isomer shift is against Ru metal, from the density at the nucleus by a straight line that is fitted to the measured shifts of 11 sites. Four of those are complex ions, which we calculated in salts of our own choice. We haven't compared this nucleus's calculated couplings with measured ones.", "The gradients are those of the magnetic state, whose order, uneven filling of the orbitals or slight distortion can give a site a gradient or an asymmetry that the structure's symmetry forbids.", "The remaining notes are on the crystal's structure and ground state.", "r²SCAN puts the magnetic metals Cr, Fe and Co too low in energy beside many of their compounds, so one that has been made can seem unstable, most of all where that element is among its competing phases.", "A non-collinear magnetic order, of which none was calculated, may be lower.", "r²SCAN can give a metal moments that are too large, or that the real one lacks, and can choose the wrong order."], "structure": {"cell": {"a": 2.949, "c": 5.888}, "sites": [["V", "2g", 0, 0, 0.2404], ["Fe", "1c", 0.5, 0.5, 0], ["Ru", "1d", 0.5, 0.5, 0.5]], "relaxed_in": "r²SCAN", "starting_structure": "a calculated one from the Alexandria database"}, "values": {"sites": {"Ru": {"isomer_shift_mm_per_s": 0.14, "quadrupole_coupling_mm_per_s": 0.04, "Vzz_1e21_V_per_m2": 0.54, "asymmetry": 0, "Vzz_axis": "along c", "contact_hyperfine_field_T": null}}}, "ground_state": {"method": "r²SCAN", "program": "dft", "energy_above_hull_meV_per_atom": 96, "magnetic_order": "ferrimagnetic"}, "notes_on_the_results": {"notes": ["At Ru the calculation gives a contact hyperfine field of +1.3 T, counted as positive along the crystal's net spin moment.", "By Löwdin's projections, Ru's d orbitals hold 7.36 electrons, and dxy + dx²−y² − (dxz + dyz)/2 − dz² is +0.01, with z along the axis of Vzz. These counts move charge from anions to cations, so they compare only between sites with like neighbours, and to about 0.03 electron. A positive imbalance makes Vzz more positive, but uneven p orbitals, which aren't counted, often outweigh it."]}, "run_times": {"this_property": ["r²SCAN single point with electric field gradients, 2 runs (4 atoms, spin-polarised): 45 s (7,744 k-points) and 1.8 min (18,772 k-points) on 16 vCPUs (AMD EPYC).", "r²SCAN single point (4 atoms, 4,096 k-points, spin-polarised): 1.9 min on 4 vCPUs (AMD EPYC).", "Together these used 49 vCPU-minutes."]}}